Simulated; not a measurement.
{"formula": "Ba5Zn2(BO3)4F2", "space_group": "C2/c", "property": "effective masses", "method": {"name": "r²SCAN without spin–orbit coupling or phonons, as the bare bands' conductivity masses, averaged over each edge's carriers at 300 K", "program": "The DFT code and BoltzTraP2 26.3.1", "known_error": "We have no test on bands as narrow as its holes', whose masses depend strongly on the functional, and whose real carriers often hop as small polarons, while in our tests the electrons' masses of 12 semiconductors were 8% off HSE06's."}, "notes": ["A carrier's mass is the harmonic mean over directions.", "The distance to the next band is the least at one k-point, among the states within 0.1 eV of the edge.", "A density-of-states mass gives the effective density of states at 300 K, and can lie under the conductivity mass where a band isn't parabolic.", "Values are capped at 50 mₑ. A heavier mass is only rough, and the interpolation's noise can make it far too light.", "Coordinates of k are in the reciprocal axes of the conventional cell.", "The remaining notes are on the crystal's structure and ground state.", "The gap in r²SCAN is typically 20 to 30% too narrow, by our tests."], "values": {"electron_mass_mₑ": 0.61, "electron_masses_by_direction_mₑ": {"along b": 0.46, "at 2° from c": 0.62, "at 2° from the normal to the bc plane": 0.86}, "electron_density_of_states_mass_mₑ": 0.6, "effective_density_of_conduction_states_at_300_K_per_cm3": 1.2e+19, "conduction_bottom_at": "Γ", "distance_to_the_next_conduction_band_eV": 0.69, "hole_mass_mₑ": 25, "hole_masses_by_direction_mₑ": {"along b": 17, "at 6° from the normal to the ab plane": 23, "at 6° from a": "over 50"}, "hole_density_of_states_mass_mₑ": 11, "effective_density_of_valence_states_at_300_K_per_cm3": 9.5e+20, "valence_top_at": "zone-boundary point k = (0.5, 0.5, 0)", "distance_to_the_next_valence_band_eV": 0.0}, "structure": {"cell": {"a": 25.793, "b": 7.285, "c": 8.008, "beta": 105.55}, "sites": [["Ba", "4e", 0, 0.0692, 0.25], ["Ba", "8f", 0.0747, 0.3893, 0.6651], ["Ba", "8f", 0.1675, 0.0935, 0.4035], ["Zn", "8f", 0.1911, 0.3456, 0.0167], ["B", "8f", 0.0767, 0.1929, 0.03], ["B", "8f", 0.225, 0.3477, 0.7239], ["O", "8f", 0.0244, 0.2525, 0.9605], ["O", "8f", 0.0874, 0.0168, 0.0912], ["O", "8f", 0.1171, 0.3184, 0.0282], ["O", "8f", 0.182, 0.2739, 0.7721], ["O", "8f", 0.2179, 0.4093, 0.556], ["O", "8f", 0.2242, 0.1438, 0.1644], ["F", "8f", 0.0776, 0.3123, 0.3512]], "relaxed_in": "r²SCAN", "starting_structure": "a calculated one from the Materials Project"}, "ground_state": {"method": "r²SCAN", "program": "dft", "energy_above_hull_meV_per_atom": 0, "magnetic_order": "none"}, "notes_on_the_results": {"notes": ["Holes, whose edge lies at the zone-boundary point k = (0.5, 0.5, 0): 16.7 mₑ along b, 23.2 at 6° from the normal to the ab plane and 64 at 6° from a, with a harmonic mean of 25.3. Their density-of-states mass, with all bands and valleys, is 11.3 mₑ. At the edge's own wavevector, the next band lies 0.10 eV lower. Among the states within 0.1 eV of the edge, that vertical distance falls to zero."]}, "run_times": {"this_property": ["r²SCAN single point with band energies, 5 runs (50 atoms, 15 k-points): from 22 s (bands at 26 k-points) to 3.5 min (bands at 320 k-points) on 16 vCPUs (AMD EPYC), summing to 8.7 min.", "BoltzTraP2, band interpolation and Boltzmann transport (50 atoms, 7 bands, 283 irreducible k-points): 3 s on 4 vCPUs (AMD EPYC).", "Together these used 2.3 vCPU-hours."]}}